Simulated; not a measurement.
{"formula": "Y2ZnSe", "space_group": "R-3m", "property": "orbital make-up of the electronic states", "method": {"name": "r²SCAN, with Löwdin's projections of the states", "program": "our DFT code", "known_error": "In our tests on 61 crystals, our DFT code and VASP agreed within 0.05 eV on a centre and 1 point on a share nine times in ten, but another choice of orbitals often changes a share by 10 to 60% of itself, and typically moves a centre by 0.1 eV, or by 0.3 for an early metal's d and 0.7 for a metal's p."}, "notes": ["Our DFT code projects the states on free atoms' orbitals, made orthogonal by Löwdin's method, and our own script averages over energy, so counts and shares are approximate.", "A shell's centre is the mean energy of the middle 80% of its filled states, over all its element's atoms, and its marks are the means around their 10% and 90% points. Its count includes its share of the bonds, so a formally empty shell has one too.", "In our tests against measurement (in arXiv:1505.05245 and arXiv:2007.11150), r²SCAN put the d states of Zn and Cd 1.6 to 3.2 eV too high.", "Energies are from the Fermi level, and states are counted down to −17 eV. A shell may have gaps between its marks, so its centre is a mean and needn't be a level. Weight in a distant band can pull a mark far out, and the centre too.", "Densities of states are of both spins, and are converged to about 5%, except beside narrow peaks and in dips. Those at the Fermi level are averaged over about 0.1 eV, so beside a steep edge they take in its tail.", "The rest of the states lies in shells that aren't named, such as most elements' outer s, or in no orbital, as between the atoms. Most metals' empty p shells aren't projected on, so their neighbours' counts and shares take in part of that weight.", "The d shell of Y is wide enough to take in part of the neighbours' states, so its weight in the filled states and at the Fermi level can be too high.", "These states are calculated without spin–orbit coupling, which would split Se 4p."], "caution": "The crystal's structure or ground state is in some doubt; see the notes after the results.", "values": {"filled_shells": {"Y 4d": {"electrons_per_atom": 2.3, "centre_eV": -2.13, "lower_mark_eV": -6.7, "upper_mark_eV": -0.3}, "Zn 3d": {"electrons_per_atom": 9.9, "centre_eV": -7.15, "lower_mark_eV": -7.2, "upper_mark_eV": -7.1}, "Se 4p": {"electrons_per_atom": 4.6, "centre_eV": -4.52, "lower_mark_eV": -5.6, "upper_mark_eV": -3.6}}, "states_at_the_fermi_level_per_eV_per_atom": 0.51, "mean_states_per_eV_per_atom_in_ranges_from_the_fermi_level": {"−1.5 to 0 eV": 0.64, "−0.3 to 0 eV": 0.5, "0 to 0.3 eV": 0.52, "0 to 1.5 eV": 0.43}, "shares_at_the_fermi_level_percent": {"Y 4d": 76, "Se 4p": 4, "Zn 3d": 1, "the rest": 19}, "states_at_the_fermi_level_per_eV_per_atom_of_its_element": {"Y 4d": 0.78, "Zn 3d": 0.013, "Se 4p": 0.088}}, "structure": {"cell": {"a": 3.944, "c": 21.923}, "sites": [["Y", "6c", 0, 0, 0.248], ["Zn", "3a", 0, 0, 0], ["Se", "3b", 0, 0, 0.5]], "relaxed_in": "r²SCAN", "starting_structure": "a calculated one from the Alexandria database"}, "ground_state": {"method": "r²SCAN", "program": "our DFT code", "energy_above_hull_meV_per_atom": 58, "magnetic_order": "none"}, "notes_on_the_results": {"notes": ["Within 1.5 eV of the Fermi level the density of states, per eV and atom and averaged over about 0.1 eV, is highest (1.06) at the upper end of that range. Within 1.5 eV of the Fermi level it is lowest (0.22) at the lower end of that range.", "The remaining notes are on the crystal's structure and ground state.", "The crystal lies 58 meV per atom above another structure of this formula, one from Alexandria in space group Cmcm."]}, "run_times": {"this_property": ["Our DFT code, r²SCAN single point with density of states (4 atoms, 11×11×11 k-mesh, 19×19×19 k-mesh for the density of states): 15 s on 16 vCPUs (AMD EPYC)."]}}